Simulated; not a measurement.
{"formula": "SrNbV2O8", "space_group": "P-3m1", "property": "magnetic ordering temperature, exchange couplings and magnons", "method": {"name": "r²SCAN linear response, with a classical Monte Carlo", "program": "The DFT code and UppASD 6.0.2"}, "notes": ["These values belong to the calculated collinear order, which may well not be the real one, and another order would have others.", "The spins are turned slightly, with all the electrons free to relax, and the energy is mapped on E = −Σ J e·e over pairs of unit vectors, so a positive J favours parallel spins.", "The response leaves out the U with which the crystal was relaxed.", "The model leaves out anisotropy, which can hold a collinear order against a small gain.", "The Curie–Weiss temperature is much rougher than an ordering temperature, and can have the wrong sign where couplings compete.", "A coupling's neighbours are the number of such pairs that an atom of its first site has, on average.", "The remaining notes are on the crystal's structure and ground state.", "r²SCAN+U can choose the wrong magnetic order, or give one to a crystal that really has none."], "caution": "Some of these results are doubtful; see the notes after them.", "structure": {"cell": {"a": 5.565, "c": 6.794}, "sites": [["Sr", "1a", 0, 0, 0], ["Nb", "1b", 0, 0, 0.5], ["V", "2d", "1/3", "2/3", 0.2338], ["O", "2d", "1/3", "2/3", 0.9923], ["O", "6i", 0.1612, 0.8388, 0.318]], "relaxed_in": "r²SCAN+U (U = 1 eV on V)", "starting_structure": "a calculated one from the Alexandria database"}, "values": {"curie_temperature_K": null, "mean_field_temperature_K": 316, "curie_weiss_temperature_K": 305, "model_keeps_the_order": false, "magnon_bandwidth_meV": null, "mean_spins_with_what_they_induce_μB": {"Nb": 0.46, "V": 0.27}, "chief_couplings": [{"pair": "Nb–V", "distance_Å": 3.69, "neighbours": 6, "J_meV": 20.1}, {"pair": "Nb–V", "distance_Å": 6.68, "neighbours": 6, "J_meV": -2.4}, {"pair": "Nb–V", "distance_Å": 9.18, "neighbours": 6, "J_meV": -0.05}, {"pair": "V–V", "distance_Å": 7.37, "neighbours": 3, "J_meV": 3.9}]}, "ground_state": {"method": "r²SCAN+U", "program": "dft", "energy_above_hull_meV_per_atom": 91, "magnetic_order": "ferromagnetic", "kind_of_order_is_decided_in_this_method": false}, "notes_on_the_results": {"notes": ["An oxide or a halide without a gap is often a false metal, whose couplings can be far from the real crystal's.", "In this calculation it is a metal.", "All of one atom's couplings add up to: Nb +108, V +63.2 meV. The model fades them out between 12 and 24 Å, and each sum is of the faded ones, though the chief couplings are given whole.", "Cooled in UppASD, the model ends in another collinear order, 0.19 meV per spin below this order. That gain is 0.5% of the cooled state's energy. In that state the Nb–V pairs at 9.18 Å that are parallel in this order have a mean cosine of −1.00, and the Nb–V pairs at 9.85 Å that are parallel in this order have a mean cosine of −1.00.", "In a classical Monte Carlo (UppASD) the cooled state orders at 130 K, against 316 K in mean field. Since that state isn't the collinear order that was calculated, only the mean-field figure, which is nearly the same for both, is given as a value. In one direction its order has next to no stiffness, since its layers or chains are hardly coupled or since couplings cancel, and a lone layer or chain of such spins never quite orders. So the Monte Carlo's figure is only an estimate: the temperature at which the order spreads across the finite sample that was simulated, or across one of its layers. Whether and where the real crystal orders would depend on its anisotropy and on quantum fluctuations, which are left out.", "The response is on a k-mesh of 486 points, with a smearing of 0.1 eV.", "A metal's distant couplings converge slowly. In our test on 142 metals of up to 16 atoms, by the force theorem, a k-mesh 1.5 times as fine, with the couplings faded out by 36 Å, changed the mean-field temperature by a median 1%. It changed those stiffnesses and magnon speeds that we would give as values by a median 3%, and one in ten by over 14%, and it reversed the order's stability against small turns in 9 of the metals.", "The remaining notes are on the crystal's structure and ground state.", "The magnetic order is undecided, since the lowest states are too close to rank with confidence.", "The Nb and V ions lie on a symmetry axis and, by a rough count from the net moment, may have their d level partly filled, and no run started from a Jahn–Teller distortion that alternates from ion to ion. So r²SCAN+U could have missed a gap that needs such a distortion, or an order of the orbitals or charges.", "The ground state's Fermi level lies about 0.6 eV above a gap of about 2.5 eV, with 1 electron between them for every 12 atoms.", "The crystal comes out as a metal with its U, which suits insulators: a U favours moments, and an order of charges or orbitals that would open a gap can be missed."]}, "run_times": {"this_property": ["r²SCAN single point (12 atoms, 100 k-points, spin-polarised, light settings): 15 s on 4 vCPUs (AMD EPYC).", "r²SCAN single point with exchange couplings (12 atoms, 486 k-points, spin-polarised): 22 min on 8 vCPUs (Intel Xeon).", "UppASD, classical Heisenberg Monte Carlo temperature scan with the model's ground state (3 spins and 1,416 couplings per cell, supercells of some thousands of spins): 13 min on 2 vCPUs (AMD EPYC).", "Together these used 3.4 vCPU-hours."]}}